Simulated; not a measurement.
{"formula": "Ba2Mn2O5", "space_group": "Pbam", "property": "refractive index and optical absorption", "method": {"name": "r²SCAN+U by independent particles, moved to HSE06's gap, without excitons, local fields, phonons or spin–orbit coupling", "program": "dft", "known_error": "We have no test on magnets, and in our tests on 54 other crystals with direct gaps over 1.2 eV, it missed the refractive index measured below the gap by 3% on average."}, "notes": ["In a magnet one shift for all transitions is crude, and those within an ion's own shell, which colour many such crystals, are missing.", "The onsets share the error of HSE06's gap. In our tests on 44 magnetic insulators of 3d metals, HSE06 missed the measured gap, mostly an edge of absorption, by 0.7 eV on average, and was usually too wide.", "The remaining notes are on the crystal's structure and ground state.", "In our tests on oxides, the gap in r²SCAN with a U missed measured ones by 0.5 eV on average, and was about as often too wide as too narrow.", "r²SCAN+U can choose the wrong magnetic order, or give one to a crystal that really has none."], "caution": "The crystal's structure or ground state is in some doubt; see the notes after the results.", "structure": {"cell": {"a": 5.757, "b": 11.357, "c": 3.884}, "sites": [["Ba", "4g", 0.2431, 0.1316, 0], ["Mn", "4h", 0.2288, 0.872, 0.5], ["O", "2b", 0, 0, 0.5], ["O", "4g", 0.2373, 0.3887, 0], ["O", "4h", 0.0193, 0.2642, 0.5]], "relaxed_in": "r²SCAN+U (U = 1.7 eV on Mn)", "starting_structure": "a guess, made by putting other elements into another crystal's structure, and relaxing or resizing it with learned potentials"}, "values": {"refractive_index_at_long_wavelengths": 2.23, "electronic_permittivity": 4.97, "refractive_index_at_589_nm": 2.37, "refractive_index_at_589_nm_by_polarisation": {"along a": 2.38, "along b": 2.39, "along c": 2.34}, "birefringence_at_long_wavelengths": 0.005, "birefringence_at_589_nm": 0.045, "abbe_number": 9.6, "onset_of_direct_absorption_at_1_per_μm_eV": 2.97, "onset_above_band_gap_eV": 0.02, "onset_of_direct_absorption_at_10_per_μm_eV": 3.28, "direct_absorption_at_589_nm_per_μm": 0, "efficiency_of_an_ideal_solar_cell_0.5_μm_thick_by_direct_absorption_percent": 4.8}, "ground_state": {"method": "r²SCAN+U", "program": "dft", "energy_above_hull_meV_per_atom": 22, "magnetic_order": "antiferromagnetic"}, "notes_on_the_results": {"notes": ["Every transition is moved up by 1.15 eV, which makes the least direct gap 2.97 eV, as in HSE06. That is also its band gap, to within 0.02 eV.", "The transition across r²SCAN+U's least direct gap is weak: its Kane energy 2|p|²/m is 0.25 eV, as a mean over polarisations (0.00 along a, 0.76 along b and 0.00 along c). The first transition at that point whose mean Kane energy is 1 eV or more lies 2.23 eV higher.", "Some polarisation reaches 1 per μm at 2.97 eV, and at 3.23 eV all of them do, a spread of 0.27 eV. By axis, it is first reached at 2.98 eV along a, 2.97 eV along b and 3.23 eV along c.", "Up to 10 eV, the mean ε₂, smoothed, has peaks of 5.9 at 3.8 eV and 5.4 at 6.3 eV.", "Sunlight (AM1.5G) offers 2.1 mA/cm² above the band gap of 2.95 eV, of which a film 500 nm thick on a mirror, with no reflection at its front, absorbs 2.0. With only the radiative loss of a perfect absorber with that gap, a film's efficiency would be 4.8%.", "The remaining notes are on the crystal's structure and ground state.", "The crystal lies 22 meV per atom above another structure of this formula, one from our own calculations in space group Ama2.", "In rougher runs, whose k-points may differ, another magnetic order has nearly the lowest one's energy, and a gap in r²SCAN+U that is about 1.0 eV narrower."]}, "run_times": {"this_property": ["HSE06 single point with band energies (36 atoms, 18 k-points, bands at 8 k-points, spin-polarised): 68 s on 32 vCPUs (AMD EPYC).", "r²SCAN+U single point with independent-particle optics, 2 runs (36 atoms, 80 k-points, spin-polarised): 61 s (1 k-point for the optics, 131 empty bands) and 67 min (188 empty bands) on 16 vCPUs.", "Together these used 19 vCPU-hours."]}}